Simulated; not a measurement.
{"formula": "SrTe", "space_group": "Fm-3m", "property": "the band gap in LAK, TASK, mTASK or HLE17, semilocal stand-ins for a hybrid", "method": {"name": "a meta-GGA made for gaps, starting from the crystal as relaxed in r²SCAN+rVV10", "program": "VASP 6.6.1", "settings": {"functional": "HLE17"}, "run_in": "HLE17", "in_general": "Each meta-GGA is self-consistent on the ground state's structure and magnetic order, without spin–orbit coupling. In our tests against measured gaps, mean errors for s–p semiconductors and wide-gap insulators were: TASK +0.1 and −0.5 eV, mTASK +0.4 and +0.5, LAK −0.2 and −2.4, HLE17 −0.3 and −1.7, and r²SCAN −0.6 and −2.5. All were low for oxides with empty d shells, and TASK averaged −0.7 in oxides and fluorides. VASP gives the levels, and our own scripts find the band edges. Any check in GPAW calls Libxc through a wrapper of our own for LAK and HLE17, and makes some of its PAW files afresh.", "caveats": ["HLE17's authors scaled its exchange and correlation empirically, partly to match semiconductors' measured band gaps, and this crystal may have been among those used."]}, "structure": {"cell": {"a": 6.666}, "sites": [["Sr", "4a", 0, 0, 0], ["Te", "4b", 0.5, 0.5, 0.5]], "relaxed_in": "r²SCAN+rVV10", "starting_structure": "a calculated one from the Materials Project"}, "values": {"band_gap_in_HLE17_in_eV": 2.6, "excess_of_the_least_direct_gap_over_the_band_gap_in_HLE17_in_eV": 0.66}, "notes_on_the_results": {"notes": ["Band gap in HLE17, by VASP, on the structure that r²SCAN+rVV10 gave: 2.60 eV, indirect, from Γ to X. The least direct gap is 3.25 eV, at X.", "Band gap in r²SCAN+rVV10 itself, by our DFT code in the ground state: 2.08 eV, indirect, from Γ to X."]}, "run_times": {"this_calculation": ["VASP, HLE17 ground state and band-edge search (2 atoms, 5×5×5 k-mesh): 54 s on 16 vCPUs (AMD EPYC)."]}}